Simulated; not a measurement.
{"material": "MoSi₂ on GaP(110)", "family": "semiconductors under one contact", "design": {"semiconductor": "GaP", "face": "(110)", "contact": "MoSi2"}, "name": "MoSi₂ on GaP(110)", "semiconductor": "GaP", "semiconductor_face": "(110)", "contact": "MoSi2", "contact_structure": "MoSi₂ type", "contact_space_group": "I4/mmm", "spin": "none, so any magnetic order is left out", "terminating_element": null, "segregated_element": null, "method": "Periodic cells of alternating semiconductor and contact, each with two interfaces and its own orientation of the contact, which takes the strain. The learned potential PET-MAD chose each cell's endings and arrangement. Our DFT code then relaxed all but the semiconductor's middle in r²SCAN (PAW, 480 eV). A barrier joins r²SCAN's Fermi level to the bulk's HSE06 band edges through the electrostatic potential in that middle, with spin–orbit coupling in the valence edge. It and the interface energy are means of the cell's two interfaces. The interface energy is against the bulk semiconductor and the strained contact, whose strain energy is the learned potential's, at the chemical potentials given, which are in the middle of any range that is left free, and against the pure element for any added atoms. That with no reservoir has each cell at the potentials that favour it least, of those that the two crystals allow. A relaxation has settled once its forces are under 0.12 eV/Å and the next step promises under 0.03 eV, or once they are under 0.35 eV/Å and two steps have gained under 0.03 eV.", "check_against_measurements": {"summary": "The calculated electron barriers were compared with 84 published values, for cleanly laid metals and a few silicides on 16 semiconductors, and their difference between two semiconductors under one contact was 0.42 eV off (root mean square), or 0.38 eV without two partly finished cases. Diamond, SiC, GaN and ZnO were then set aside, as their barriers had been 0.6 to 1.2 eV off in separate checks of changing the contact, and on the other eleven it was 0.30 eV off, against 0.58 eV for predicting none, with barriers that were 0.16 eV too low on average, and nearly 0.4 eV on ZnS, ZnTe and CdTe. The difference between two contacts on one III–V crystal was worse than predicting none, and so was that between two nitrides or other such compounds on Si or Ge. On Ge, counting a later comparison, six of the seven contacts that were calculated under 0.35 eV measure 0.49 to 0.60. The ordered alloys, InAs, GaSb, AlSb, AlP, BP, BAs, BeTe, CdSe, the polar faces of CdS, compound contacts on any of these but Si and Ge, hole barriers, interface energies and the effect of changing the face are unchecked.", "properties": {"electron barrier": {"bar": "missed, with an error in a change of 0.42 eV, against a bar of 0.40 and 1.50 for predicting no change, once two partly finished cases are counted", "least_change_taken_as_resolved": "0.45 eV"}}, "failed": {"a barrier's change between two contacts on one III–V crystal": "an error in a change of 0.22 eV, against a bar of 0.40 and 0.17 for predicting no change", "a barrier's change between two nitrides or other such compounds on Si or Ge": "an error in a change of 0.36 eV, against a bar of 0.40 and 0.26 for predicting no change"}}, "notes": ["every interface is clean and at 0 K; the search lets the outer 3 to 4 Å of each crystal mix, which for a reactive metal can take up most or all of the contact, as that may be only 11 Å thick", "the search is short and can miss the lowest arrangement, and the barriers have no image lowering or band bending", "the k-mesh is shifted to leave out the zone's centre, so states at a band's very edge aren't sampled; a negative barrier means that the Fermi level lies in the band, and its size is rough", "VASP supplied the band edges' small steps from the k-mesh to the true extrema, and the spin–orbit shift"], "caution": "Some of these results are doubtful; see the notes after them.", "electron_barrier_eV": 1.13, "hole_barrier_eV": 1.11, "hse06_band_gap_eV": 2.23, "interface_energy_J_per_m2": 1.87, "interface_energy_with_no_reservoir_J_per_m2": 1.99, "values_are": "means over the cells", "cells_without_a_result": 0, "barrier_standard_error_eV": 0.09, "barrier_standard_error_is": "from these cells' scatter", "chemical_potentials_against_the_elements_eV": {"Ga": -0.53, "P": -0.53, "Mo": -0.71, "Si": -0.35}, "cells": [{"contact_face": "(001)", "contact_strains_percent": [4.2, -1.7], "area_angstrom2": 63.0, "formula": "Ga45Mo24P45Si38", "electron_barrier_eV": 1.14, "hole_barrier_eV": 1.09, "interface_energy_J_per_m2": 1.75, "k_mesh": [4, 4, 1], "largest_force_eV_per_angstrom": 0.083, "relaxation_settled": true, "thickest_mixed_layer_angstrom": 0.0, "contact_atoms": 62, "contact_atoms_over_3.6_angstrom_from_the_semiconductors": 38, "structure_from_the_learned_potential": {"lattice_angstrom": [[3.854, 5.45, 0.0], [-7.707, 5.45, 0.0], [-0.343, 2.256, 42.255]], "species": ["Si", "Si", "Si", "Si", "Si", "Si", "Si", "Si", "Si", "Si", "Si", "Si", "Mo", "Mo", "Mo", "Mo", "Mo", "Mo", "Si", "P", "P", "Ga", "Ga", "P", "Ga", "Ga", "Ga", "P", "P", "Ga", "P", "P", "P", "Ga", "P", "Ga", "Ga", "Ga", "Ga", "Ga", "P", "P", "P", "Ga", "P", "Ga", "P", "Ga", "P", "Ga", "P", "Ga", "P", "Ga", "P", "Ga", "P", "Ga", "P", "Ga", "P", "Ga", "P", "Ga", "P", "Ga", "P", "Ga", "P", "Ga", "P", "Ga", "P", "Ga", "P", "Ga", "P", "Ga", "P", "Ga", "P", "Ga", "P", "Ga", "P", "P", "P", "P", "Ga", "Ga", "Ga", "Ga", "Ga", "P", "Ga", "P", "P", "P", "Ga", "P", "P", "Ga", "Ga", "Ga", "P", "Ga", "Ga", "P", "P", "Si", "Mo", "Mo", "Mo", "Mo", "Mo", "Mo", "Si", "Si", "Si", "Si", "Si", "Si", "Si", "Si", "Si", "Si", "Si", "Si", "Mo", "Mo", "Mo", "Mo", "Mo", "Mo", "Si", "Si", "Si", "Si", "Si", "Si", "Si", "Si", "Si", "Si", "Si", "Si", "Mo", "Mo", "Mo", "Mo", "Mo", "Mo"], "cartesian_positions_angstrom": [[-3.257, 2.896, -17.898], [-1.329, 5.635, -17.896], [-0.691, 1.063, -17.893], [1.265, 3.824, -17.895], [-5.818, 4.727, -17.882], [-3.895, 7.444, -17.883], [-0.993, 3.356, -16.666], [-1.642, 7.918, -16.624], [-6.137, 6.987, -16.62], [-3.59, 5.175, -16.538], [-4.207, 9.722, -16.536], [0.923, 6.064, -16.49], [1.239, 3.72, -15.365], [-3.294, 2.877, -15.349], [-5.82, 4.731, -15.334], [-1.369, 5.669, -15.338], [-0.616, 1.134, -15.327], [-3.89, 7.434, -15.31], [-1.03, 3.46, -14.26], [-1.646, 7.862, -14.086], [-6.056, 7.034, -13.995], [-4.285, 9.799, -13.896], [-3.561, 5.141, -13.817], [1.719, 7.157, -13.42], [0.302, 5.318, -13.289], [-1.836, 8.315, -11.689], [-5.826, 7.947, -11.638], [-3.937, 9.39, -11.588], [-3.794, 4.285, -11.567], [-1.937, 2.866, -11.364], [0.09, 4.043, -11.345], [-1.867, 6.886, -9.735], [-5.822, 6.726, -9.636], [-3.897, 10.823, -9.673], [1.946, 6.819, -9.566], [-3.806, 5.537, -9.612], [0.021, 5.49, -9.519], [-1.896, 8.205, -7.761], [-5.806, 8.147, -7.726], [-1.912, 2.74, -7.654], [-3.871, 9.497, -7.727], [-3.821, 4.12, -7.714], [0.005, 4.096, -7.644], [-3.841, 5.464, -5.777], [-1.919, 6.839, -5.811], [-7.708, 5.431, -5.794], [-5.785, 6.8, -5.788], [-0.002, 5.47, -5.747], [-1.92, 1.354, -5.761], [-1.927, 8.175, -3.854], [-3.854, 4.088, -3.854], [-5.781, 8.175, -3.854], [-3.854, 9.538, -3.854], [-1.927, 2.725, -3.854], [0.0, 4.088, -3.854], [-3.854, 5.45, -1.927], [-1.927, 6.812, -1.927], [-7.708, 5.45, -1.927], [-5.781, 6.812, -1.927], [0.0, 5.45, -1.927], [-1.927, 1.362, -1.927], [-1.927, 8.175, 0.0], [-3.854, 4.088, 0.0], [-5.781, 8.175, 0.0], [-3.854, 9.538, 0.0], [-1.927, 2.725, 0.0], [0.0, 4.088, 0.0], [-3.854, 5.45, 1.927], [-1.927, 6.812, 1.927], [-7.708, 5.45, 1.927], [-5.781, 6.812, 1.927], [0.0, 5.45, 1.927], [-1.927, 1.362, 1.927], [-1.927, 8.175, 3.854], [-3.854, 4.088, 3.854], [-5.781, 8.175, 3.854], [-3.854, 9.538, 3.854], [-1.927, 2.725, 3.854], [0.0, 4.088, 3.854], [-3.848, 5.46, 5.779], [-1.926, 6.835, 5.809], [-7.715, 5.428, 5.796], [-5.793, 6.795, 5.786], [-0.008, 5.466, 5.75], [-1.927, 1.35, 5.759], [-0.009, 4.087, 7.643], [-3.834, 4.111, 7.713], [-3.884, 9.489, 7.727], [-1.925, 2.73, 7.656], [-1.909, 8.195, 7.762], [-5.82, 8.139, 7.726], [0.002, 5.475, 9.524], [-3.825, 5.525, 9.612], [1.926, 6.806, 9.564], [-3.916, 10.811, 9.675], [-5.841, 6.714, 9.633], [-1.886, 6.872, 9.734], [0.068, 4.026, 11.351], [-1.962, 2.852, 11.361], [-3.818, 4.269, 11.567], [-3.958, 9.375, 11.59], [-5.845, 7.931, 11.635], [-1.858, 8.295, 11.689], [0.283, 5.305, 13.291], [1.703, 7.141, 13.414], [-3.586, 5.116, 13.812], [-4.299, 9.774, 13.892], [-6.076, 7.013, 13.991], [-1.664, 7.837, 14.083], [-1.046, 3.441, 14.262], [-3.911, 7.416, 15.31], [-0.638, 1.114, 15.326], [-5.84, 4.711, 15.334], [-1.39, 5.649, 15.339], [-3.315, 2.858, 15.346], [1.218, 3.702, 15.363], [0.903, 6.044, 16.487], [-4.229, 9.703, 16.536], [-3.611, 5.155, 16.538], [-6.156, 6.97, 16.618], [-1.663, 7.901, 16.624], [-1.013, 3.339, 16.667], [-3.915, 7.427, 17.881], [-5.839, 4.71, 17.881], [1.244, 3.809, 17.892], [-0.713, 1.047, 17.893], [-1.35, 5.618, 17.896], [-3.278, 2.878, 17.898], [-1.671, 7.882, 19.201], [0.901, 6.063, 19.183], [-4.233, 9.697, 19.183], [-3.598, 5.157, 19.191], [-1.029, 3.336, 19.194], [-6.161, 6.972, 19.202], [-3.277, 2.888, 20.474], [-0.7, 1.066, 20.469], [-5.842, 4.705, 20.463], [-1.348, 5.613, 20.464], [1.227, 3.795, 20.463], [-3.917, 7.429, 20.468], [-1.671, 7.885, 21.792], [0.905, 6.066, 21.784], [-4.235, 9.699, 21.786], [-3.598, 5.161, 21.785], [-1.023, 3.338, 21.791], [-6.162, 6.976, 21.79], [-3.92, 7.431, 23.065], [-1.35, 5.609, 23.06], [1.226, 3.795, 23.05], [-5.847, 4.705, 23.055], [-3.274, 2.884, 23.072], [-0.702, 1.068, 23.069]]}, "structure_relaxed_in_r2scan": {"lattice_angstrom": [[3.854, 5.45, 0.0], [-7.707, 5.45, 0.0], [-0.342, 2.255, 42.275]], "species": ["Si", "Si", "Si", "Si", "Si", "Si", "Si", "Si", "Si", "Si", "Si", "Si", "Mo", "Mo", "Mo", "Mo", "Mo", "Mo", "Si", "P", "P", "Ga", "Ga", "P", "Ga", "Ga", "Ga", "P", "P", "Ga", "P", "P", "P", "Ga", "P", "Ga", "Ga", "Ga", "Ga", "Ga", "P", "P", "P", "Ga", "P", "Ga", "P", "Ga", "P", "Ga", "P", "Ga", "P", "Ga", "P", "Ga", "P", "Ga", "P", "Ga", "P", "Ga", "P", "Ga", "P", "Ga", "P", "Ga", "P", "Ga", "P", "Ga", "P", "Ga", "P", "Ga", "P", "Ga", "P", "Ga", "P", "Ga", "P", "Ga", "P", "P", "P", "P", "Ga", "Ga", "Ga", "Ga", "Ga", "P", "Ga", "P", "P", "P", "Ga", "P", "P", "Ga", "Ga", "Ga", "P", "Ga", "Ga", "P", "P", "Si", "Mo", "Mo", "Mo", "Mo", "Mo", "Mo", "Si", "Si", "Si", "Si", "Si", "Si", "Si", "Si", "Si", "Si", "Si", "Si", "Mo", "Mo", "Mo", "Mo", "Mo", "Mo", "Si", "Si", "Si", "Si", "Si", "Si", "Si", "Si", "Si", "Si", "Si", "Si", "Mo", "Mo", "Mo", "Mo", "Mo", "Mo"], "cartesian_positions_angstrom": [[-3.262, 2.885, -17.91], [-1.315, 5.643, -17.906], [-0.689, 1.067, -17.907], [1.264, 3.826, -17.908], [-5.821, 4.725, -17.903], [-3.892, 7.445, -17.901], [-0.975, 3.359, -16.676], [-1.668, 7.937, -16.622], [-6.104, 6.981, -16.603], [-3.598, 5.183, -16.538], [-4.196, 9.711, -16.532], [0.922, 6.054, -16.479], [1.239, 3.704, -15.347], [-3.311, 2.876, -15.329], [-5.816, 4.738, -15.327], [-1.376, 5.709, -15.32], [-0.592, 1.151, -15.304], [-3.892, 7.43, -15.308], [-1.051, 3.475, -14.325], [-1.664, 7.881, -14.061], [-6.015, 7.06, -13.944], [-4.304, 9.835, -13.876], [-3.566, 5.148, -13.802], [1.715, 7.128, -13.442], [0.292, 5.261, -13.318], [-1.825, 8.294, -11.69], [-5.845, 7.93, -11.631], [-3.934, 9.372, -11.609], [-3.797, 4.287, -11.578], [-1.943, 2.864, -11.381], [0.083, 4.037, -11.348], [-1.865, 6.889, -9.724], [-5.821, 6.716, -9.625], [-3.897, 10.813, -9.695], [1.95, 6.815, -9.586], [-3.8, 5.539, -9.618], [0.013, 5.492, -9.531], [-1.898, 8.206, -7.759], [-5.805, 8.139, -7.725], [-1.909, 2.734, -7.67], [-3.874, 9.501, -7.735], [-3.816, 4.12, -7.724], [0.009, 4.095, -7.652], [-3.841, 5.458, -5.783], [-1.919, 6.84, -5.806], [-7.709, 5.428, -5.799], [-5.784, 6.8, -5.782], [-0.002, 5.465, -5.753], [-1.92, 1.357, -5.764], [-1.927, 8.175, -3.854], [-3.854, 4.088, -3.854], [-5.781, 8.175, -3.854], [-3.854, 9.538, -3.854], [-1.927, 2.725, -3.854], [0.0, 4.088, -3.854], [-3.854, 5.45, -1.927], [-1.927, 6.812, -1.927], [-7.708, 5.45, -1.927], [-5.781, 6.812, -1.927], [0.0, 5.45, -1.927], [-1.927, 1.362, -1.927], [-1.927, 8.175, 0.0], [-3.854, 4.088, 0.0], [-5.781, 8.175, 0.0], [-3.854, 9.538, 0.0], [-1.927, 2.725, 0.0], [0.0, 4.088, 0.0], [-3.854, 5.45, 1.927], [-1.927, 6.812, 1.927], [-7.708, 5.45, 1.927], [-5.781, 6.812, 1.927], [0.0, 5.45, 1.927], [-1.927, 1.362, 1.927], [-1.927, 8.175, 3.854], [-3.854, 4.088, 3.854], [-5.781, 8.175, 3.854], [-3.854, 9.538, 3.854], [-1.927, 2.725, 3.854], [0.0, 4.088, 3.854], [-3.846, 5.456, 5.782], [-1.925, 6.838, 5.805], [-7.715, 5.426, 5.799], [-5.79, 6.797, 5.781], [-0.008, 5.463, 5.752], [-1.926, 1.354, 5.763], [-0.001, 4.09, 7.648], [-3.827, 4.114, 7.721], [-3.884, 9.495, 7.732], [-1.92, 2.729, 7.668], [-1.908, 8.201, 7.757], [-5.815, 8.134, 7.723], [-0.001, 5.484, 9.527], [-3.814, 5.532, 9.615], [1.935, 6.807, 9.582], [-3.911, 10.805, 9.692], [-5.836, 6.708, 9.62], [-1.879, 6.881, 9.719], [0.066, 4.027, 11.343], [-1.96, 2.855, 11.376], [-3.814, 4.276, 11.572], [-3.95, 9.36, 11.602], [-5.862, 7.919, 11.626], [-1.842, 8.283, 11.684], [0.271, 5.248, 13.312], [1.697, 7.114, 13.434], [-3.587, 5.132, 13.797], [-4.32, 9.819, 13.87], [-6.035, 7.043, 13.938], [-1.681, 7.866, 14.055], [-1.07, 3.46, 14.318], [-3.911, 7.414, 15.301], [-0.611, 1.136, 15.296], [-5.835, 4.722, 15.32], [-1.396, 5.694, 15.314], [-3.33, 2.86, 15.323], [1.22, 3.69, 15.339], [0.903, 6.038, 16.472], [-4.215, 9.697, 16.525], [-3.618, 5.166, 16.531], [-6.124, 6.964, 16.595], [-1.686, 7.921, 16.616], [-0.996, 3.344, 16.668], [-3.911, 7.429, 17.893], [-5.841, 4.709, 17.894], [1.244, 3.811, 17.898], [-0.709, 1.052, 17.897], [-1.337, 5.628, 17.9], [-3.282, 2.869, 17.904], [-1.674, 7.887, 19.202], [0.906, 6.068, 19.17], [-4.226, 9.696, 19.17], [-3.594, 5.163, 19.172], [-1.033, 3.337, 19.192], [-6.155, 6.973, 19.196], [-3.274, 2.889, 20.464], [-0.697, 1.069, 20.456], [-5.837, 4.707, 20.459], [-1.348, 5.612, 20.455], [1.226, 3.792, 20.455], [-3.915, 7.426, 20.461], [-1.67, 7.885, 21.814], [0.905, 6.063, 21.805], [-4.235, 9.697, 21.805], [-3.597, 5.159, 21.81], [-1.021, 3.338, 21.812], [-6.159, 6.979, 21.806], [-3.916, 7.433, 23.098], [-1.352, 5.609, 23.076], [1.231, 3.796, 23.068], [-5.85, 4.709, 23.068], [-3.269, 2.888, 23.099], [-0.696, 1.066, 23.095]]}}, {"contact_face": "(101)", "contact_strains_percent": [5.1, -1.5], "area_angstrom2": 84.0, "formula": "Ga56Mo30P56Si59", "electron_barrier_eV": 0.97, "hole_barrier_eV": 1.26, "interface_energy_J_per_m2": 1.75, "rough_electron_barriers_at_the_semiconductors_upper_and_lower_faces_from_the_field_in_its_middle_eV": [1.1, 0.84], "k_mesh": [4, 2, 1], "largest_force_eV_per_angstrom": 0.052, "relaxation_settled": true, "thickest_mixed_layer_angstrom": 0.0, "contact_atoms": 89, "contact_atoms_over_3.6_angstrom_from_the_semiconductors": 63, "structure_from_the_learned_potential": {"lattice_angstrom": [[3.854, 5.45, 0.0], [-11.561, 5.45, 0.0], [-6.049, 0.069, 41.811]], "species": ["Si", "Si", "Si", "Si", "Si", "Si", "Si", "Si", "Si", "Si", "Si", "Si", "Mo", "Mo", "Mo", "Mo", "Mo", "Mo", "Si", "Si", "Si", "Si", "Si", "Si", "P", "P", "Ga", "P", "Ga", "Ga", "Ga", "P", "Ga", "P", "P", "Ga", "P", "Ga", "P", "Ga", "Ga", "Ga", "Ga", "P", "Ga", "P", "P", "P", "Ga", "P", "Ga", "P", "Ga", "P", "Ga", "P", "Ga", "P", "Ga", "P", "Ga", "P", "Ga", "P", "Ga", "P", "Ga", "P", "Ga", "P", "Ga", "P", "Ga", "P", "Ga", "P", "Ga", "P", "Ga", "P", "Ga", "P", "Ga", "P", "Ga", "P", "Ga", "P", "Ga", "P", "Ga", "P", "Ga", "P", "Ga", "P", "Ga", "P", "Ga", "P", "Ga", "P", "Ga", "P", "P", "P", "P", "P", "Ga", "Ga", "Ga", "Ga", "Ga", "Ga", "Ga", "P", "Ga", "P", "P", "P", "P", "Ga", "Ga", "P", "P", "P", "Ga", "Ga", "Ga", "P", "Ga", "P", "Ga", "P", "P", "Ga", "Si", "Si", "Si", "Si", "Si", "Mo", "Mo", "Mo", "Mo", "Mo", "Mo", "Si", "Si", "Si", "Si", "Si", "Si", "Si", "Si", "Si", "Si", "Si", "Si", "Mo", "Mo", "Mo", "Mo", "Mo", "Mo", "Si", "Si", "Si", "Si", "Si", "Si", "Si", "Si", "Si", "Si", "Si", "Si", "Mo", "Mo", "Mo", "Mo", "Mo", "Mo", "Si", "Si", "Si", "Si", "Si", "Si", "Si", "Si", "Si", "Si", "Si", "Si", "Mo", "Mo", "Mo", "Mo", "Mo", "Mo"], "cartesian_positions_angstrom": [[-1.978, 5.218, -16.095], [-3.906, 2.482, -16.09], [-6.494, 6.117, -16.086], [-4.548, 8.847, -16.075], [2.507, 4.299, -16.032], [0.579, 1.572, -16.024], [-4.01, 6.478, -15.162], [-8.473, 7.405, -15.139], [-6.558, 10.115, -15.122], [-5.898, 3.802, -15.132], [-1.406, 2.86, -15.089], [0.536, 5.584, -15.084], [-3.437, 4.187, -14.224], [-6.001, 7.781, -14.193], [-1.516, 6.922, -14.195], [-7.94, 5.056, -14.158], [2.974, 5.979, -14.132], [1.052, 3.246, -14.106], [-3.037, 1.899, -13.324], [-3.582, 8.174, -13.34], [-1.111, 4.663, -13.344], [-9.967, 6.31, -13.266], [-5.578, 5.523, -13.29], [-8.026, 9.032, -13.163], [-7.542, 10.793, -11.824], [-4.298, 4.422, -11.828], [-1.556, 7.797, -11.733], [-7.969, 4.278, -11.718], [-5.844, 8.132, -11.659], [-1.465, 1.811, -11.573], [-9.527, 8.07, -11.526], [-0.106, 3.772, -11.538], [-3.876, 5.523, -9.768], [-1.885, 6.755, -9.67], [-5.802, 6.905, -9.645], [-7.635, 5.456, -9.679], [-9.543, 6.892, -9.52], [-0.057, 5.275, -9.597], [-2.017, 1.198, -9.434], [-7.653, 11.033, -9.422], [-1.898, 8.162, -7.748], [-5.738, 8.178, -7.678], [-2.003, 2.727, -7.651], [-3.876, 4.135, -7.805], [-9.594, 8.22, -7.608], [-7.672, 4.081, -7.756], [-0.034, 4.001, -7.652], [-7.646, 9.531, -7.653], [-7.68, 5.431, -5.789], [-5.764, 6.802, -5.781], [-3.848, 5.439, -5.8], [-1.929, 6.819, -5.807], [0.009, 0.028, -5.747], [-9.605, 6.798, -5.756], [-0.023, 5.444, -5.763], [-1.952, 1.346, -5.762], [-5.781, 8.175, -3.854], [-7.708, 4.088, -3.854], [-5.781, 2.725, -3.854], [-3.854, 4.088, -3.854], [1.927, 2.725, -3.854], [-7.708, 9.538, -3.854], [-1.927, 2.725, -3.854], [0.0, 4.088, -3.854], [-7.708, 5.45, -1.927], [-5.781, 6.812, -1.927], [-3.854, 5.45, -1.927], [-1.927, 6.812, -1.927], [0.0, 0.0, -1.927], [-9.634, 6.812, -1.927], [0.0, 5.45, -1.927], [-1.927, 1.362, -1.927], [-5.781, 8.175, 0.0], [-7.708, 4.088, 0.0], [-1.927, 8.175, 0.0], [-3.854, 4.088, 0.0], [1.927, 2.725, 0.0], [-7.708, 9.538, 0.0], [-1.927, 2.725, 0.0], [0.0, 4.088, 0.0], [-7.708, 5.45, 1.927], [-5.781, 6.812, 1.927], [-3.854, 5.45, 1.927], [-1.927, 6.812, 1.927], [0.0, 0.0, 1.927], [-9.634, 6.812, 1.927], [0.0, 5.45, 1.927], [-1.927, 1.362, 1.927], [-5.781, 8.175, 3.854], [-7.708, 4.088, 3.854], [-5.781, 2.725, 3.854], [-3.854, 4.088, 3.854], [1.927, 2.725, 3.854], [-7.708, 9.538, 3.854], [-1.927, 2.725, 3.854], [0.0, 4.088, 3.854], [-7.698, 5.457, 5.765], [-5.776, 6.82, 5.789], [-3.857, 5.454, 5.782], [-1.928, 6.812, 5.795], [-0.008, -0.004, 5.775], [-9.639, 6.798, 5.763], [-0.012, 5.444, 5.776], [-1.94, 1.354, 5.785], [-7.679, 4.084, 7.678], [-7.715, 9.515, 7.686], [-0.03, 4.059, 7.691], [-3.866, 4.104, 7.726], [-9.646, 8.166, 7.671], [-1.966, 2.716, 7.711], [-5.761, 8.184, 7.717], [-1.917, 8.16, 7.735], [-7.656, 5.487, 9.557], [-7.782, 10.893, 9.592], [-0.048, 5.399, 9.625], [-9.643, 6.733, 9.54], [-3.836, 5.453, 9.671], [-2.001, 1.319, 9.618], [-5.74, 6.861, 9.686], [-1.928, 6.825, 9.709], [-0.055, 3.87, 11.439], [-9.595, 8.109, 11.407], [-5.796, 8.452, 11.456], [-7.646, 4.218, 11.518], [-7.799, 9.616, 11.537], [-3.788, 4.036, 11.575], [-1.906, 8.243, 11.632], [-1.944, 2.493, 11.664], [-7.701, 5.744, 13.305], [-9.832, 6.71, 13.41], [0.416, 4.692, 13.521], [1.96, 6.47, 13.556], [-3.596, 5.179, 13.599], [-6.333, 7.664, 13.582], [-2.061, 6.991, 13.632], [-7.693, 10.454, 13.893], [-9.562, 8.302, 15.034], [-4.886, 7.192, 15.121], [-0.529, 6.427, 15.188], [-6.825, 4.561, 15.185], [-2.396, 3.727, 15.211], [-7.129, 8.64, 15.842], [-8.956, 5.948, 15.917], [-0.036, 4.13, 16.021], [-2.612, 7.732, 16.026], [-2.045, 1.438, 16.022], [-4.499, 4.99, 16.088], [0.49, 1.754, 16.816], [-4.661, 9.063, 16.838], [-6.587, 6.344, 16.884], [2.482, 4.559, 16.884], [-3.974, 2.693, 16.98], [-2.055, 5.41, 17.001], [-6.625, 10.366, 17.73], [-8.58, 7.622, 17.803], [-4.079, 6.709, 17.909], [-1.476, 3.071, 17.905], [-6.009, 3.986, 17.912], [0.44, 5.785, 17.906], [0.979, 3.46, 18.873], [-8.029, 5.286, 18.883], [-3.53, 4.374, 18.942], [-0.956, 0.743, 18.863], [-6.106, 8.019, 18.852], [-1.61, 7.098, 18.911], [-1.062, 4.764, 19.871], [-10.054, 6.576, 19.814], [-5.572, 5.682, 19.857], [-2.993, 2.04, 19.867], [-8.121, 9.311, 19.809], [-3.649, 8.408, 19.852], [-3.066, 6.064, 20.842], [-0.478, 2.424, 20.813], [-7.561, 6.972, 20.798], [-4.993, 3.339, 20.844], [1.449, 5.148, 20.81], [-5.632, 9.7, 20.796], [-9.584, 8.269, 21.797], [-7.019, 4.635, 21.814], [-2.519, 3.722, 21.824], [-7.66, 10.993, 21.795], [-5.095, 7.362, 21.807], [-0.595, 6.448, 21.82], [-0.056, 4.115, 22.788], [-9.04, 5.934, 22.776], [-4.551, 5.023, 22.804], [-1.983, 1.389, 22.787], [-7.119, 8.654, 22.772], [-2.625, 7.75, 22.803], [-2.052, 5.41, 23.772], [0.527, 1.775, 23.747], [-6.536, 6.315, 23.759], [-3.978, 2.683, 23.771], [2.452, 4.5, 23.748], [-4.61, 9.04, 23.757], [-8.575, 7.618, 24.724], [-6.001, 3.976, 24.748], [-1.521, 3.072, 24.74], [-6.647, 10.34, 24.716], [-4.081, 6.703, 24.736], [0.407, 5.797, 24.743]]}, "structure_relaxed_in_r2scan": {"lattice_angstrom": [[3.854, 5.45, 0.0], [-11.561, 5.45, 0.0], [-6.065, 0.09, 41.828]], "species": ["Si", "Si", "Si", "Si", "Si", "Si", "Si", "Si", "Si", "Si", "Si", "Si", "Mo", "Mo", "Mo", "Mo", "Mo", "Mo", "Si", "Si", "Si", "Si", "Si", "Si", "P", "P", "Ga", "P", "Ga", "Ga", "Ga", "P", "Ga", "P", "P", "Ga", "P", "Ga", "P", "Ga", "Ga", "Ga", "Ga", "P", "Ga", "P", "P", "P", "Ga", "P", "Ga", "P", "Ga", "P", "Ga", "P", "Ga", "P", "Ga", "P", "Ga", "P", "Ga", "P", "Ga", "P", "Ga", "P", "Ga", "P", "Ga", "P", "Ga", "P", "Ga", "P", "Ga", "P", "Ga", "P", "Ga", "P", "Ga", "P", "Ga", "P", "Ga", "P", "Ga", "P", "Ga", "P", "Ga", "P", "Ga", "P", "Ga", "P", "Ga", "P", "Ga", "P", "Ga", "P", "P", "P", "P", "P", "Ga", "Ga", "Ga", "Ga", "Ga", "Ga", "Ga", "P", "Ga", "P", "P", "P", "P", "Ga", "Ga", "P", "P", "P", "Ga", "Ga", "Ga", "P", "Ga", "P", "Ga", "P", "P", "Ga", "Si", "Si", "Si", "Si", "Si", "Mo", "Mo", "Mo", "Mo", "Mo", "Mo", "Si", "Si", "Si", "Si", "Si", "Si", "Si", "Si", "Si", "Si", "Si", "Si", "Mo", "Mo", "Mo", "Mo", "Mo", "Mo", "Si", "Si", "Si", "Si", "Si", "Si", "Si", "Si", "Si", "Si", "Si", "Si", "Mo", "Mo", "Mo", "Mo", "Mo", "Mo", "Si", "Si", "Si", "Si", "Si", "Si", "Si", "Si", "Si", "Si", "Si", "Si", "Mo", "Mo", "Mo", "Mo", "Mo", "Mo"], "cartesian_positions_angstrom": [[-1.982, 5.206, -16.097], [-3.914, 2.476, -16.097], [-6.487, 6.104, -16.083], [-4.543, 8.838, -16.075], [2.501, 4.286, -16.052], [0.57, 1.563, -16.04], [-4.009, 6.455, -15.162], [-8.476, 7.39, -15.147], [-6.578, 10.109, -15.155], [-5.908, 3.798, -15.136], [-1.44, 2.852, -15.104], [0.51, 5.586, -15.1], [-3.449, 4.176, -14.226], [-5.994, 7.784, -14.196], [-1.526, 6.931, -14.201], [-7.951, 5.043, -14.15], [2.965, 5.978, -14.148], [1.062, 3.251, -14.08], [-3.055, 1.89, -13.348], [-3.608, 8.173, -13.359], [-1.134, 4.677, -13.36], [-10.005, 6.298, -13.301], [-5.579, 5.519, -13.291], [-8.022, 9.047, -13.194], [-7.598, 10.824, -11.833], [-4.33, 4.415, -11.818], [-1.641, 7.808, -11.744], [-8.001, 4.288, -11.712], [-5.822, 8.104, -11.677], [-1.502, 1.854, -11.595], [-9.586, 8.087, -11.557], [-0.122, 3.794, -11.553], [-3.898, 5.512, -9.771], [-1.902, 6.753, -9.671], [-5.802, 6.906, -9.64], [-7.623, 5.44, -9.686], [-9.523, 6.893, -9.551], [-0.049, 5.302, -9.612], [-1.99, 1.207, -9.435], [-7.626, 11.013, -9.445], [-1.903, 8.155, -7.753], [-5.739, 8.176, -7.683], [-2.001, 2.735, -7.664], [-3.88, 4.133, -7.795], [-9.586, 8.222, -7.638], [-7.674, 4.085, -7.747], [-0.025, 4.014, -7.668], [-7.641, 9.535, -7.644], [-7.679, 5.432, -5.797], [-5.763, 6.808, -5.775], [-3.851, 5.437, -5.807], [-1.928, 6.819, -5.8], [0.011, 0.031, -5.754], [-9.603, 6.809, -5.766], [-0.019, 5.442, -5.777], [-1.948, 1.355, -5.763], [-5.781, 8.175, -3.854], [-7.708, 4.088, -3.854], [-5.781, 2.725, -3.854], [-3.854, 4.088, -3.854], [1.927, 2.725, -3.854], [-7.708, 9.538, -3.854], [-1.927, 2.725, -3.854], [0.0, 4.088, -3.854], [-7.708, 5.45, -1.927], [-5.781, 6.812, -1.927], [-3.854, 5.45, -1.927], [-1.927, 6.812, -1.927], [0.0, 0.0, -1.927], [-9.634, 6.812, -1.927], [0.0, 5.45, -1.927], [-1.927, 1.362, -1.927], [-5.781, 8.175, 0.0], [-7.708, 4.088, 0.0], [-1.927, 8.175, 0.0], [-3.854, 4.088, 0.0], [1.927, 2.725, 0.0], [-7.708, 9.538, 0.0], [-1.927, 2.725, 0.0], [0.0, 4.088, 0.0], [-7.708, 5.45, 1.927], [-5.781, 6.812, 1.927], [-3.854, 5.45, 1.927], [-1.927, 6.812, 1.927], [0.0, 0.0, 1.927], [-9.634, 6.812, 1.927], [0.0, 5.45, 1.927], [-1.927, 1.362, 1.927], [-5.781, 8.175, 3.854], [-7.708, 4.088, 3.854], [-5.781, 2.725, 3.854], [-3.854, 4.088, 3.854], [1.927, 2.725, 3.854], [-7.708, 9.538, 3.854], [-1.927, 2.725, 3.854], [0.0, 4.088, 3.854], [-7.699, 5.46, 5.769], [-5.776, 6.829, 5.785], [-3.856, 5.459, 5.781], [-1.923, 6.82, 5.79], [-0.007, -0.0, 5.778], [-9.638, 6.81, 5.767], [-0.007, 5.447, 5.778], [-1.936, 1.364, 5.783], [-7.677, 4.098, 7.684], [-7.71, 9.537, 7.698], [-0.022, 4.077, 7.693], [-3.861, 4.122, 7.721], [-9.641, 8.182, 7.681], [-1.961, 2.734, 7.709], [-5.76, 8.195, 7.717], [-1.911, 8.174, 7.731], [-7.651, 5.497, 9.571], [-7.767, 10.932, 9.598], [-0.03, 5.421, 9.627], [-9.629, 6.763, 9.556], [-3.82, 5.469, 9.669], [-1.989, 1.353, 9.617], [-5.734, 6.87, 9.671], [-1.912, 6.842, 9.693], [-0.051, 3.917, 11.448], [-9.606, 8.142, 11.428], [-5.803, 8.44, 11.45], [-7.646, 4.204, 11.514], [-7.79, 9.642, 11.529], [-3.796, 4.088, 11.587], [-1.886, 8.247, 11.618], [-1.936, 2.536, 11.655], [-7.687, 5.73, 13.302], [-9.802, 6.708, 13.412], [0.438, 4.734, 13.538], [1.987, 6.511, 13.543], [-3.602, 5.261, 13.614], [-6.314, 7.621, 13.558], [-2.013, 7.01, 13.611], [-7.649, 10.469, 13.887], [-9.523, 8.323, 15.01], [-4.882, 7.212, 15.131], [-0.519, 6.433, 15.188], [-6.821, 4.53, 15.215], [-2.395, 3.685, 15.319], [-7.138, 8.61, 15.831], [-8.953, 5.926, 15.892], [-0.021, 4.115, 16.005], [-2.609, 7.706, 16.018], [-2.031, 1.381, 15.994], [-4.464, 4.957, 16.061], [0.558, 1.775, 16.917], [-4.68, 9.052, 16.856], [-6.563, 6.335, 16.874], [2.457, 4.482, 16.952], [-3.992, 2.66, 17.001], [-2.042, 5.426, 17.012], [-6.633, 10.331, 17.724], [-8.558, 7.583, 17.819], [-4.073, 6.697, 17.908], [-1.493, 3.043, 17.899], [-6.011, 3.968, 17.903], [0.436, 5.773, 17.906], [0.976, 3.445, 18.856], [-8.039, 5.269, 18.876], [-3.537, 4.36, 18.922], [-0.953, 0.731, 18.845], [-6.114, 8.0, 18.84], [-1.615, 7.082, 18.912], [-1.078, 4.759, 19.878], [-10.064, 6.566, 19.829], [-5.587, 5.674, 19.856], [-3.009, 2.036, 19.881], [-8.137, 9.295, 19.834], [-3.66, 8.399, 19.86], [-3.068, 6.052, 20.847], [-0.481, 2.416, 20.818], [-7.568, 6.957, 20.8], [-4.992, 3.333, 20.839], [1.442, 5.139, 20.82], [-5.635, 9.688, 20.798], [-9.595, 8.264, 21.797], [-7.021, 4.627, 21.826], [-2.521, 3.719, 21.826], [-7.673, 10.988, 21.786], [-5.102, 7.355, 21.808], [-0.599, 6.444, 21.821], [-0.07, 4.114, 22.802], [-9.059, 5.935, 22.791], [-4.564, 5.022, 22.81], [-1.997, 1.389, 22.806], [-7.137, 8.654, 22.788], [-2.636, 7.749, 22.811], [-2.054, 5.408, 23.773], [0.525, 1.774, 23.759], [-6.547, 6.317, 23.763], [-3.981, 2.68, 23.777], [2.446, 4.496, 23.756], [-4.624, 9.037, 23.758], [-8.58, 7.625, 24.734], [-6.0, 3.977, 24.781], [-1.527, 3.077, 24.756], [-6.656, 10.345, 24.72], [-4.088, 6.706, 24.747], [0.395, 5.802, 24.761]]}}, {"contact_face": "(110)", "contact_strains_percent": [-1.6, -3.5], "area_angstrom2": 84.0, "formula": "Ga60Mo30P60Si60", "electron_barrier_eV": 1.37, "hole_barrier_eV": 0.86, "interface_energy_J_per_m2": 2.13, "k_mesh": [4, 4, 1], "largest_force_eV_per_angstrom": 0.1, "relaxation_settled": true, "thickest_mixed_layer_angstrom": 0.0, "contact_atoms": 90, "contact_atoms_over_3.6_angstrom_from_the_semiconductors": 60, "structure_from_the_learned_potential": {"lattice_angstrom": [[-7.707, 0.0, 0.0], [-3.854, -10.9, 0.0], [-1.963, -4.392, 42.977]], "species": ["Si", "Si", "Si", "Si", "Si", "Si", "Mo", "Si", "Si", "Mo", "Si", "Si", "Mo", "Mo", "Mo", "Si", "Si", "Mo", "Mo", "Si", "Mo", "Si", "Si", "Mo", "Si", "Si", "Si", "Si", "Mo", "Si", "P", "P", "P", "Ga", "P", "Ga", "Ga", "Ga", "P", "Ga", "Ga", "Ga", "P", "P", "Ga", "P", "P", "P", "P", "P", "Ga", "Ga", "Ga", "Ga", "Ga", "Ga", "Ga", "Ga", "P", "P", "P", "P", "Ga", "P", "Ga", "P", "Ga", "P", "Ga", "P", "Ga", "P", "Ga", "P", "Ga", "P", "Ga", "P", "Ga", "P", "Ga", "P", "Ga", "P", "Ga", "P", "Ga", "P", "Ga", "P", "Ga", "P", "Ga", "P", "Ga", "P", "Ga", "P", "Ga", "P", "Ga", "P", "Ga", "P", "Ga", "P", "Ga", "P", "Ga", "P", "Ga", "P", "Ga", "P", "Ga", "P", "Ga", "P", "P", "P", "P", "P", "Ga", "Ga", "Ga", "Ga", "Ga", "Ga", "Ga", "Ga", "P", "P", "P", "P", "P", "Ga", "P", "P", "Ga", "Ga", "Ga", "P", "Ga", "Ga", "Ga", "Ga", "P", "P", "P", "P", "Si", "Mo", "Si", "Si", "Si", "Si", "Mo", "Si", "Si", "Si", "Mo", "Mo", "Mo", "Si", "Si", "Mo", "Mo", "Mo", "Si", "Si", "Si", "Mo", "Si", "Si", "Mo", "Si", "Si", "Si", "Si", "Si", "Si", "Si", "Si", "Si", "Si", "Mo", "Mo", "Mo", "Mo", "Mo", "Si", "Si", "Si", "Si", "Si", "Si", "Si", "Si", "Si", "Si", "Mo", "Mo", "Mo", "Mo", "Mo", "Si", "Si", "Si", "Si", "Si"], "cartesian_positions_angstrom": [[-4.414, -1.105, -18.084], [-4.418, -5.476, -18.084], [-9.55, -9.819, -18.063], [-8.264, -7.648, -18.06], [-9.537, -5.462, -18.059], [-5.685, -3.281, -18.066], [-3.126, -7.645, -18.093], [-8.263, -3.288, -18.056], [-5.695, -7.653, -18.047], [-3.13, -3.267, -18.092], [-1.834, -1.095, -18.042], [-4.425, -9.833, -18.041], [-6.982, -5.476, -18.077], [-6.99, -9.827, -18.077], [-6.97, -1.122, -18.067], [-3.725, -4.379, -15.919], [-3.767, -0.038, -15.876], [-5.02, -6.515, -15.868], [-8.955, -8.764, -15.839], [-3.789, -8.679, -15.828], [-8.9, -4.369, -15.838], [-6.356, -0.036, -15.83], [-6.354, -4.383, -15.836], [-1.188, -0.008, -15.816], [-2.482, -6.585, -15.783], [-7.635, -2.177, -15.751], [-2.486, -2.205, -15.731], [-7.6, -6.587, -15.726], [-5.055, -2.239, -15.717], [-6.365, -8.687, -15.521], [-6.014, -9.811, -13.548], [-5.563, -3.677, -13.47], [-9.593, -9.429, -13.473], [-7.504, -5.135, -13.472], [-1.972, -4.227, -13.44], [-7.647, 0.036, -13.442], [-4.028, -5.544, -13.44], [-4.164, -0.25, -13.327], [-7.593, -6.765, -11.721], [-5.747, -8.237, -11.607], [-1.911, -2.735, -11.608], [-9.567, -8.085, -11.589], [-7.722, -1.331, -11.544], [-3.863, -6.86, -11.51], [-5.795, -2.655, -11.408], [-3.838, -1.422, -11.372], [-1.903, -4.119, -9.674], [-9.607, -9.49, -9.657], [-5.777, -9.52, -9.629], [-5.794, -4.111, -9.586], [-7.686, -5.491, -9.68], [-7.695, 0.043, -9.63], [-3.856, -5.452, -9.614], [-3.838, 0.035, -9.553], [-1.909, -2.737, -7.734], [-9.63, -8.175, -7.7], [-5.771, -8.152, -7.7], [-5.78, -2.723, -7.681], [-7.707, -6.817, -7.727], [-7.699, -1.351, -7.72], [-3.841, -6.806, -7.689], [-3.842, -1.374, -7.677], [-7.706, -5.452, -5.786], [-9.631, -9.542, -5.782], [-3.845, -5.44, -5.768], [-5.776, -9.535, -5.787], [-3.846, 0.002, -5.765], [-5.781, -4.093, -5.77], [0.001, 0.0, -5.778], [-1.917, -4.083, -5.791], [-5.781, -2.725, -3.854], [-7.708, -6.812, -3.854], [-1.927, -2.725, -3.854], [-3.854, -6.812, -3.854], [-5.781, -8.175, -3.854], [-3.854, -1.362, -3.854], [-9.634, -8.175, -3.854], [-7.708, -1.362, -3.854], [-3.854, 0.0, -1.927], [-5.781, -4.088, -1.927], [0.0, 0.0, -1.927], [-1.927, -4.088, -1.927], [-3.854, -5.45, -1.927], [-5.781, -9.538, -1.927], [-7.708, -5.45, -1.927], [-9.634, -9.538, -1.927], [-5.781, -8.175, 0.0], [-3.854, -1.362, 0.0], [-9.634, -8.175, 0.0], [-7.708, -1.362, 0.0], [-1.927, -2.725, 0.0], [-3.854, -6.812, 0.0], [-5.781, -2.725, 0.0], [-7.708, -6.812, 0.0], [-3.854, -5.45, 1.927], [-5.781, -9.538, 1.927], [-7.708, -5.45, 1.927], [-9.634, -9.538, 1.927], [-7.708, 0.0, 1.927], [-1.927, -4.088, 1.927], [-3.854, 0.0, 1.927], [-5.781, -4.088, 1.927], [-1.927, -2.725, 3.854], [-3.854, -6.812, 3.854], [-5.781, -2.725, 3.854], [-7.708, -6.812, 3.854], [-9.634, -8.175, 3.854], [-7.708, -1.362, 3.854], [-5.781, -8.175, 3.854], [-3.854, -1.362, 3.854], [-7.708, 0.006, 5.771], [-1.931, -4.09, 5.785], [-3.86, -0.006, 5.788], [-5.785, -4.098, 5.78], [-7.714, -5.454, 5.78], [-9.633, -9.537, 5.789], [-3.854, -5.453, 5.768], [-5.789, -9.547, 5.768], [-3.858, -6.834, 7.677], [-7.71, -1.367, 7.688], [-7.714, -6.812, 7.718], [-3.869, -1.38, 7.722], [-5.795, -8.184, 7.683], [-1.932, -2.714, 7.702], [-5.791, -2.736, 7.7], [-9.632, -8.198, 7.734], [-3.86, -5.428, 9.556], [-7.732, -0.019, 9.617], [-7.718, -5.421, 9.629], [-3.853, -0.06, 9.678], [-5.816, -9.578, 9.584], [-1.946, -4.082, 9.63], [-5.776, -4.054, 9.656], [-9.632, -9.586, 9.672], [-3.867, -6.892, 11.372], [-5.825, -8.123, 11.406], [-7.745, -1.426, 11.517], [-7.75, -6.798, 11.54], [-5.743, -2.655, 11.59], [-9.646, -8.203, 11.602], [-1.92, -2.805, 11.613], [-3.769, -1.335, 11.719], [-4.189, -5.725, 13.326], [-0.21, -0.111, 13.444], [-7.679, -5.44, 13.442], [-7.546, -10.604, 13.466], [-9.715, -9.687, 13.44], [-5.602, -9.151, 13.464], [-5.768, -4.007, 13.47], [-2.189, -4.382, 13.548], [-2.542, -3.263, 15.526], [-5.088, -7.717, 15.715], [-3.78, -1.165, 15.721], [-10.225, -7.684, 15.727], [-7.669, -7.657, 15.75], [-6.366, -1.166, 15.784], [-8.929, -5.488, 15.812], [-6.385, -9.867, 15.83], [-6.389, -5.516, 15.828], [-7.675, -3.259, 15.829], [-8.932, -9.849, 15.833], [-5.133, -3.343, 15.837], [-1.196, -1.094, 15.869], [-3.802, -5.517, 15.873], [-3.758, -9.861, 15.921], [-7.005, -6.602, 18.066], [-3.17, -4.407, 18.073], [-3.162, -0.056, 18.074], [-8.313, -4.413, 18.04], [-9.576, -6.576, 18.041], [-1.875, -2.233, 18.046], [-10.872, -8.748, 18.09], [-8.299, -8.769, 18.054], [-5.719, -8.761, 18.062], [-7.013, -2.226, 18.092], [-4.444, -2.227, 18.058], [-5.718, -0.042, 18.058], [-5.73, -4.398, 18.061], [-0.6, -0.056, 18.086], [-4.449, -6.585, 18.081], [-3.8, -1.134, 20.348], [-7.656, -3.314, 20.343], [-7.653, -7.673, 20.348], [-3.795, -5.484, 20.338], [-3.797, -9.848, 20.352], [-5.09, -3.317, 20.358], [-8.939, -5.498, 20.348], [-8.944, -9.853, 20.353], [-5.091, -7.675, 20.351], [-1.238, -1.136, 20.354], [-6.378, -9.859, 20.347], [-6.376, -1.138, 20.35], [-6.376, -5.498, 20.349], [-2.525, -3.317, 20.347], [-10.228, -7.674, 20.353], [-5.727, -0.043, 22.627], [-1.875, -2.225, 22.633], [-9.579, -6.582, 22.625], [-5.724, -4.396, 22.638], [-5.724, -8.759, 22.625], [-7.019, -2.227, 22.618], [-3.158, -4.409, 22.626], [-10.872, -8.763, 22.624], [-7.018, -6.586, 22.623], [-3.164, -0.046, 22.622], [-8.306, -8.769, 22.628], [-0.596, -0.049, 22.629], [-8.305, -4.409, 22.625], [-4.452, -2.228, 22.633], [-4.447, -6.584, 22.622]]}, "structure_relaxed_in_r2scan": {"lattice_angstrom": [[-7.707, 0.0, 0.0], [-3.854, -10.9, 0.0], [-1.972, -4.394, 43.02]], "species": ["Si", "Si", "Si", "Si", "Si", "Si", "Mo", "Si", "Si", "Mo", "Si", "Si", "Mo", "Mo", "Mo", "Si", "Si", "Mo", "Mo", "Si", "Mo", "Si", "Si", "Mo", "Si", "Si", "Si", "Si", "Mo", "Si", "P", "P", "P", "Ga", "P", "Ga", "Ga", "Ga", "P", "Ga", "Ga", "Ga", "P", "P", "Ga", "P", "P", "P", "P", "P", "Ga", "Ga", "Ga", "Ga", "Ga", "Ga", "Ga", "Ga", "P", "P", "P", "P", "Ga", "P", "Ga", "P", "Ga", "P", "Ga", "P", "Ga", "P", "Ga", "P", "Ga", "P", "Ga", "P", "Ga", "P", "Ga", "P", "Ga", "P", "Ga", "P", "Ga", "P", "Ga", "P", "Ga", "P", "Ga", "P", "Ga", "P", "Ga", "P", "Ga", "P", "Ga", "P", "Ga", "P", "Ga", "P", "Ga", "P", "Ga", "P", "Ga", "P", "Ga", "P", "Ga", "P", "Ga", "P", "P", "P", "P", "P", "Ga", "Ga", "Ga", "Ga", "Ga", "Ga", "Ga", "Ga", "P", "P", "P", "P", "P", "Ga", "P", "P", "Ga", "Ga", "Ga", "P", "Ga", "Ga", "Ga", "Ga", "P", "P", "P", "P", "Si", "Mo", "Si", "Si", "Si", "Si", "Mo", "Si", "Si", "Si", "Mo", "Mo", "Mo", "Si", "Si", "Mo", "Mo", "Mo", "Si", "Si", "Si", "Mo", "Si", "Si", "Mo", "Si", "Si", "Si", "Si", "Si", "Si", "Si", "Si", "Si", "Si", "Mo", "Mo", "Mo", "Mo", "Mo", "Si", "Si", "Si", "Si", "Si", "Si", "Si", "Si", "Si", "Si", "Mo", "Mo", "Mo", "Mo", "Mo", "Si", "Si", "Si", "Si", "Si"], "cartesian_positions_angstrom": [[-4.382, -1.094, -18.082], [-4.383, -5.458, -18.096], [-9.516, -9.795, -18.082], [-8.231, -7.633, -18.073], [-9.498, -5.437, -18.082], [-5.643, -3.255, -18.066], [-3.09, -7.624, -18.13], [-8.23, -3.271, -18.075], [-5.65, -7.631, -18.07], [-3.091, -3.248, -18.103], [-1.795, -1.073, -18.063], [-4.392, -9.816, -18.063], [-6.943, -5.448, -18.082], [-6.951, -9.802, -18.098], [-6.932, -1.104, -18.089], [-3.7, -4.367, -15.905], [-3.747, 0.003, -15.884], [-4.978, -6.506, -15.89], [-8.931, -8.737, -15.884], [-3.753, -8.673, -15.853], [-8.866, -4.354, -15.862], [-6.345, -0.003, -15.826], [-6.313, -4.348, -15.792], [-1.157, 0.014, -15.838], [-2.457, -6.562, -15.85], [-7.593, -2.162, -15.807], [-2.452, -2.17, -15.763], [-7.554, -6.574, -15.75], [-5.012, -2.185, -15.683], [-6.346, -8.637, -15.482], [-6.078, -9.863, -13.575], [-5.57, -3.673, -13.468], [-9.591, -9.425, -13.502], [-7.534, -5.145, -13.489], [-2.023, -4.24, -13.478], [-7.686, 0.132, -13.417], [-4.078, -5.576, -13.466], [-4.269, -0.362, -13.39], [-7.608, -6.773, -11.711], [-5.765, -8.274, -11.628], [-1.927, -2.761, -11.631], [-9.581, -8.104, -11.598], [-7.751, -1.32, -11.562], [-3.884, -6.874, -11.538], [-5.826, -2.643, -11.404], [-3.853, -1.43, -11.385], [-1.917, -4.129, -9.687], [-9.627, -9.5, -9.659], [-5.798, -9.529, -9.632], [-5.805, -4.115, -9.594], [-7.697, -5.495, -9.683], [-7.718, 0.035, -9.635], [-3.872, -5.467, -9.638], [-3.86, 0.025, -9.568], [-1.921, -2.746, -7.746], [-9.642, -8.18, -7.707], [-5.781, -8.156, -7.708], [-5.788, -2.728, -7.688], [-7.718, -6.822, -7.726], [-7.71, -1.358, -7.722], [-3.853, -6.807, -7.696], [-3.853, -1.378, -7.683], [-7.713, -5.454, -5.792], [-9.636, -9.544, -5.781], [-3.852, -5.444, -5.776], [-5.782, -9.536, -5.788], [-3.851, -0.003, -5.773], [-5.786, -4.093, -5.77], [-0.005, -0.004, -5.784], [-1.925, -4.083, -5.792], [-5.781, -2.725, -3.854], [-7.708, -6.812, -3.854], [-1.927, -2.725, -3.854], [-3.854, -6.812, -3.854], [-5.781, -8.175, -3.854], [-3.854, -1.362, -3.854], [-9.634, -8.175, -3.854], [-7.708, -1.362, -3.854], [-3.854, 0.0, -1.927], [-5.781, -4.088, -1.927], [0.0, 0.0, -1.927], [-1.927, -4.088, -1.927], [-3.854, -5.45, -1.927], [-5.781, -9.538, -1.927], [-7.708, -5.45, -1.927], [-9.634, -9.538, -1.927], [-5.781, -8.175, 0.0], [-3.854, -1.362, 0.0], [-9.634, -8.175, 0.0], [-7.708, -1.362, 0.0], [-1.927, -2.725, 0.0], [-3.854, -6.812, 0.0], [-5.781, -2.725, 0.0], [-7.708, -6.812, 0.0], [-3.854, -5.45, 1.927], [-5.781, -9.538, 1.927], [-7.708, -5.45, 1.927], [-9.634, -9.538, 1.927], [-7.708, 0.0, 1.927], [-1.927, -4.088, 1.927], [-3.854, 0.0, 1.927], [-5.781, -4.088, 1.927], [-1.927, -2.725, 3.854], [-3.854, -6.812, 3.854], [-5.781, -2.725, 3.854], [-7.708, -6.812, 3.854], [-9.634, -8.175, 3.854], [-7.708, -1.362, 3.854], [-5.781, -8.175, 3.854], [-3.854, -1.362, 3.854], [-7.713, 0.003, 5.776], [-1.936, -4.09, 5.786], [-3.868, -0.008, 5.792], [-5.79, -4.098, 5.779], [-7.72, -5.458, 5.785], [-9.64, -9.537, 5.79], [-3.859, -5.457, 5.774], [-5.794, -9.547, 5.769], [-3.867, -6.836, 7.682], [-7.721, -1.365, 7.694], [-7.724, -6.816, 7.72], [-3.878, -1.38, 7.724], [-5.802, -8.186, 7.688], [-1.942, -2.714, 7.708], [-5.803, -2.739, 7.707], [-9.642, -8.203, 7.746], [-3.881, -5.436, 9.568], [-7.746, -0.028, 9.636], [-7.739, -5.426, 9.634], [-3.864, -0.057, 9.682], [-5.826, -9.577, 9.591], [-1.965, -4.091, 9.629], [-5.793, -4.061, 9.658], [-9.645, -9.591, 9.685], [-3.88, -6.896, 11.382], [-5.853, -8.11, 11.402], [-7.764, -1.439, 11.535], [-7.778, -6.786, 11.558], [-5.754, -2.669, 11.598], [-9.661, -8.227, 11.63], [-1.938, -2.84, 11.626], [-3.781, -1.34, 11.709], [-4.302, -5.826, 13.384], [-0.263, -0.144, 13.462], [-7.721, -5.339, 13.414], [-7.568, -10.615, 13.487], [-9.766, -9.708, 13.477], [-5.608, -9.143, 13.465], [-5.775, -3.994, 13.5], [-2.26, -4.432, 13.57], [-2.533, -3.217, 15.48], [-5.053, -7.666, 15.682], [-3.743, -1.155, 15.747], [-10.201, -7.652, 15.756], [-7.634, -7.644, 15.805], [-6.352, -1.142, 15.849], [-8.905, -5.467, 15.832], [-6.355, -9.829, 15.794], [-6.386, -5.484, 15.825], [-7.647, -3.254, 15.85], [-8.906, -9.835, 15.86], [-5.118, -3.318, 15.883], [-1.165, -1.087, 15.887], [-3.789, -5.478, 15.878], [-3.741, -9.849, 15.901], [-6.974, -6.586, 18.087], [-3.14, -4.385, 18.094], [-3.131, -0.032, 18.079], [-8.288, -4.399, 18.059], [-9.545, -6.556, 18.057], [-1.839, -2.214, 18.065], [-10.841, -8.731, 18.097], [-8.273, -8.754, 18.073], [-5.685, -8.737, 18.063], [-6.986, -2.207, 18.128], [-4.419, -2.215, 18.072], [-5.687, -0.02, 18.081], [-5.705, -4.378, 18.081], [-0.572, -0.041, 18.092], [-4.424, -6.577, 18.077], [-3.768, -1.114, 20.361], [-7.624, -3.295, 20.367], [-7.621, -7.655, 20.368], [-3.764, -5.47, 20.349], [-3.766, -9.831, 20.367], [-5.059, -3.302, 20.377], [-8.91, -5.483, 20.368], [-8.911, -9.837, 20.371], [-5.059, -7.658, 20.363], [-1.21, -1.117, 20.371], [-6.352, -9.845, 20.36], [-6.35, -1.124, 20.377], [-6.351, -5.485, 20.372], [-2.5, -3.306, 20.368], [-10.202, -7.663, 20.372], [-5.694, -0.024, 22.658], [-1.846, -2.206, 22.65], [-9.549, -6.565, 22.65], [-5.692, -4.381, 22.666], [-5.694, -8.742, 22.646], [-6.988, -2.21, 22.644], [-3.13, -4.395, 22.648], [-10.839, -8.748, 22.646], [-6.988, -6.57, 22.654], [-3.137, -0.027, 22.643], [-8.278, -8.756, 22.658], [-0.571, -0.034, 22.643], [-8.279, -4.397, 22.648], [-4.427, -2.216, 22.648], [-4.423, -6.573, 22.64]]}}, {"contact_face": "(101)", "contact_strains_percent": [5.1, -1.5], "area_angstrom2": 84.0, "formula": "Ga56Mo30P56Si60", "electron_barrier_eV": 1.02, "hole_barrier_eV": 1.21, "interface_energy_J_per_m2": 1.84, "rough_electron_barriers_at_the_semiconductors_upper_and_lower_faces_from_the_field_in_its_middle_eV": [1.19, 0.85], "k_mesh": [4, 2, 1], "largest_force_eV_per_angstrom": 0.069, "relaxation_settled": true, "thickest_mixed_layer_angstrom": 1.6, "contact_atoms": 90, "contact_atoms_over_3.6_angstrom_from_the_semiconductors": 62, "structure_from_the_learned_potential": {"lattice_angstrom": [[3.854, 5.45, 0.0], [-11.561, 5.45, 0.0], [3.783, -2.588, 42.088]], "species": ["Si", "Si", "Si", "Si", "Si", "Si", "Si", "Si", "Si", "Si", "Si", "Si", "Mo", "Mo", "Mo", "Mo", "Mo", "Mo", "Si", "Si", "Si", "Si", "P", "Si", "Ga", "P", "Ga", "Ga", "Si", "P", "Ga", "P", "Ga", "P", "P", "P", "P", "Ga", "Ga", "Ga", "Ga", "Ga", "Ga", "Ga", "P", "P", "P", "P", "Ga", "P", "Ga", "P", "Ga", "P", "Ga", "P", "Ga", "P", "Ga", "P", "Ga", "P", "Ga", "P", "Ga", "P", "Ga", "P", "Ga", "P", "Ga", "P", "Ga", "P", "Ga", "P", "Ga", "P", "Ga", "P", "Ga", "P", "Ga", "P", "Ga", "P", "Ga", "P", "Ga", "P", "Ga", "P", "Ga", "P", "Ga", "P", "Ga", "P", "Ga", "P", "Ga", "P", "Ga", "P", "P", "P", "P", "P", "Ga", "Ga", "Ga", "Ga", "Ga", "Ga", "Ga", "Ga", "P", "P", "P", "P", "P", "P", "P", "Ga", "Ga", "P", "Ga", "Ga", "P", "Ga", "Ga", "Ga", "P", "Ga", "P", "P", "Si", "Si", "Si", "Si", "Si", "Si", "Mo", "Mo", "Mo", "Mo", "Mo", "Mo", "Si", "Si", "Si", "Si", "Si", "Si", "Si", "Si", "Si", "Si", "Si", "Si", "Mo", "Mo", "Mo", "Mo", "Mo", "Mo", "Si", "Si", "Si", "Si", "Si", "Si", "Si", "Si", "Si", "Si", "Si", "Si", "Mo", "Mo", "Mo", "Mo", "Mo", "Mo", "Si", "Si", "Si", "Si", "Si", "Si", "Si", "Si", "Si", "Si", "Si", "Si", "Mo", "Mo", "Mo", "Mo", "Mo", "Mo"], "cartesian_positions_angstrom": [[-5.292, 3.458, -16.198], [-11.057, 6.186, -16.152], [-7.848, 7.079, -16.132], [1.131, 5.278, -16.144], [-2.037, 4.395, -16.154], [-4.643, 7.988, -16.129], [-3.25, 2.171, -15.291], [-2.624, 6.697, -15.25], [-0.043, 3.054, -15.2], [-5.812, 5.761, -15.203], [-8.33, 9.4, -15.179], [-9.062, 4.832, -15.152], [-1.272, 0.892, -14.278], [-6.992, 3.565, -14.288], [-3.828, 4.442, -14.291], [-6.329, 8.054, -14.237], [-9.597, 7.201, -14.232], [-0.598, 5.453, -14.248], [1.422, 4.22, -13.43], [-7.585, 5.966, -13.411], [-1.77, 3.358, -13.358], [-4.238, 6.811, -13.288], [-1.114, 7.852, -13.298], [-7.02, 10.54, -13.299], [-1.545, 1.338, -11.861], [-0.233, 4.284, -11.849], [-9.319, 7.834, -11.765], [-3.78, 4.424, -11.783], [-2.647, 7.766, -11.693], [-7.625, 4.266, -11.644], [-5.7, 8.177, -11.583], [-7.59, 9.508, -11.344], [-0.099, 5.464, -9.758], [-2.007, 6.857, -9.651], [-5.683, 6.844, -9.603], [-9.605, 6.831, -9.637], [-1.93, 1.261, -9.616], [-7.612, 5.538, -9.59], [-3.859, 5.371, -9.558], [-7.643, 10.872, -9.462], [-9.623, 8.202, -7.72], [-1.924, 2.743, -7.715], [-5.743, 8.174, -7.673], [-1.948, 8.191, -7.688], [-0.016, 4.097, -7.802], [-7.698, 4.116, -7.712], [-3.856, 4.052, -7.662], [-7.674, 9.507, -7.601], [-7.703, 5.468, -5.765], [-5.763, 6.806, -5.77], [-3.849, 5.447, -5.754], [-1.927, 6.801, -5.792], [0.01, 0.016, -5.735], [-9.637, 6.829, -5.796], [-0.004, 5.433, -5.805], [-1.928, 1.352, -5.808], [-5.781, 8.175, -3.854], [-7.708, 4.088, -3.854], [-5.781, 2.725, -3.854], [-3.854, 4.088, -3.854], [1.927, 2.725, -3.854], [-7.708, 9.538, -3.854], [-1.927, 2.725, -3.854], [0.0, 4.088, -3.854], [-7.708, 5.45, -1.927], [-5.781, 6.812, -1.927], [-3.854, 5.45, -1.927], [-1.927, 6.812, -1.927], [0.0, 0.0, -1.927], [-9.634, 6.812, -1.927], [0.0, 5.45, -1.927], [-1.927, 1.362, -1.927], [-5.781, 8.175, 0.0], [-7.708, 4.088, 0.0], [-1.927, 8.175, 0.0], [-3.854, 4.088, 0.0], [1.927, 2.725, 0.0], [-7.708, 9.538, 0.0], [-1.927, 2.725, 0.0], [0.0, 4.088, 0.0], [-7.708, 5.45, 1.927], [-5.781, 6.812, 1.927], [-3.854, 5.45, 1.927], [-1.927, 6.812, 1.927], [0.0, 0.0, 1.927], [-9.634, 6.812, 1.927], [0.0, 5.45, 1.927], [-1.927, 1.362, 1.927], [-5.781, 8.175, 3.854], [-7.708, 4.088, 3.854], [-5.781, 2.725, 3.854], [-3.854, 4.088, 3.854], [1.927, 2.725, 3.854], [-7.708, 9.538, 3.854], [-1.927, 2.725, 3.854], [0.0, 4.088, 3.854], [-7.717, 5.449, 5.776], [-5.783, 6.792, 5.752], [-3.852, 5.438, 5.78], [-1.935, 6.807, 5.782], [0.002, 0.006, 5.772], [-9.634, 6.822, 5.801], [-0.004, 5.45, 5.775], [-1.928, 1.356, 5.79], [-0.008, 4.076, 7.698], [-3.859, 4.054, 7.702], [-7.692, 9.543, 7.702], [-7.73, 4.082, 7.706], [-5.782, 8.156, 7.65], [-1.948, 8.167, 7.704], [-9.627, 8.195, 7.728], [-1.931, 2.708, 7.724], [-0.026, 5.438, 9.605], [-3.846, 5.387, 9.638], [-7.737, 5.458, 9.628], [-7.692, 10.935, 9.602], [-5.782, 6.742, 9.529], [-1.952, 6.786, 9.624], [-1.935, 1.334, 9.671], [-9.631, 6.864, 9.703], [-0.064, 4.119, 11.553], [-3.829, 3.983, 11.562], [-7.784, 4.027, 11.505], [-5.824, 8.13, 11.382], [-1.95, 8.185, 11.514], [-7.648, 9.58, 11.522], [-9.618, 8.309, 11.599], [-1.897, 2.634, 11.65], [-5.874, 6.606, 13.116], [-0.13, 5.532, 13.445], [-3.946, 5.272, 13.52], [-7.535, 10.868, 13.451], [-2.146, 6.859, 13.479], [-7.524, 4.974, 13.618], [-1.938, 1.254, 13.711], [-9.991, 7.346, 13.729], [-0.587, 4.096, 15.298], [-3.78, 3.364, 15.327], [-3.174, 7.844, 15.298], [-9.472, 5.902, 15.316], [-6.277, 6.981, 15.276], [2.55, 5.016, 15.395], [-1.134, 6.602, 16.136], [-1.82, 2.023, 16.138], [1.42, 2.901, 16.137], [-4.318, 5.686, 16.246], [-6.928, 9.339, 16.158], [-7.523, 4.748, 16.169], [-2.318, 4.405, 17.104], [-5.52, 3.492, 17.1], [0.231, 0.748, 17.092], [-4.908, 8.031, 17.129], [0.815, 5.279, 17.123], [-8.083, 7.115, 17.09], [-2.857, 6.72, 18.061], [2.908, 3.975, 18.04], [-3.533, 2.17, 18.052], [-0.319, 3.053, 18.05], [-9.304, 4.881, 18.051], [-6.08, 5.792, 18.072], [-6.639, 8.139, 19.061], [-7.275, 3.598, 19.08], [-9.849, 7.236, 19.054], [-0.858, 5.412, 19.068], [-1.508, 0.871, 19.057], [-4.064, 4.501, 19.099], [-7.184, 10.491, 20.027], [-7.826, 5.95, 20.034], [1.164, 4.129, 20.035], [-1.4, 7.769, 20.05], [-2.05, 3.223, 20.045], [-4.612, 6.857, 20.045], [-0.032, 1.895, 21.002], [-8.38, 8.256, 21.003], [0.609, 6.438, 21.013], [-5.809, 4.626, 21.019], [-2.604, 5.531, 21.02], [-5.166, 9.166, 21.011], [-6.358, 6.967, 21.999], [-3.147, 7.874, 22.006], [-9.568, 6.059, 21.986], [-0.581, 4.238, 21.991], [2.633, 5.148, 21.984], [-3.791, 3.33, 22.005], [-6.902, 9.314, 22.97], [-7.54, 4.775, 22.983], [1.445, 2.956, 22.966], [-1.128, 6.587, 22.986], [-1.772, 2.044, 22.976], [-4.338, 5.679, 22.992], [0.255, 0.724, 23.938], [-8.096, 7.082, 23.948], [0.878, 5.261, 23.941], [-5.533, 3.44, 23.969], [-2.328, 4.349, 23.963], [-4.89, 7.986, 23.96], [-6.078, 5.792, 24.94], [-2.871, 6.698, 24.94], [-9.283, 4.893, 24.913], [-0.296, 3.068, 24.908], [2.911, 3.983, 24.906], [-3.517, 2.152, 24.922]]}, "structure_relaxed_in_r2scan": {"lattice_angstrom": [[3.854, 5.45, 0.0], [-11.561, 5.45, 0.0], [3.765, -2.457, 42.12]], "species": ["Si", "Si", "Si", "Si", "Si", "Si", "Si", "Si", "Si", "Si", "Si", "Si", "Mo", "Mo", "Mo", "Mo", "Mo", "Mo", "Si", "Si", "Si", "Si", "P", "Si", "Ga", "P", "Ga", "Ga", "Si", "P", "Ga", "P", "Ga", "P", "P", "P", "P", "Ga", "Ga", "Ga", "Ga", "Ga", "Ga", "Ga", "P", "P", "P", "P", "Ga", "P", "Ga", "P", "Ga", "P", "Ga", "P", "Ga", "P", "Ga", "P", "Ga", "P", "Ga", "P", "Ga", "P", "Ga", "P", "Ga", "P", "Ga", "P", "Ga", "P", "Ga", "P", "Ga", "P", "Ga", "P", "Ga", "P", "Ga", "P", "Ga", "P", "Ga", "P", "Ga", "P", "Ga", "P", "Ga", "P", "Ga", "P", "Ga", "P", "Ga", "P", "Ga", "P", "Ga", "P", "P", "P", "P", "P", "Ga", "Ga", "Ga", "Ga", "Ga", "Ga", "Ga", "Ga", "P", "P", "P", "P", "P", "P", "P", "Ga", "Ga", "P", "Ga", "Ga", "P", "Ga", "Ga", "Ga", "P", "Ga", "P", "P", "Si", "Si", "Si", "Si", "Si", "Si", "Mo", "Mo", "Mo", "Mo", "Mo", "Mo", "Si", "Si", "Si", "Si", "Si", "Si", "Si", "Si", "Si", "Si", "Si", "Si", "Mo", "Mo", "Mo", "Mo", "Mo", "Mo", "Si", "Si", "Si", "Si", "Si", "Si", "Si", "Si", "Si", "Si", "Si", "Si", "Mo", "Mo", "Mo", "Mo", "Mo", "Mo", "Si", "Si", "Si", "Si", "Si", "Si", "Si", "Si", "Si", "Si", "Si", "Si", "Mo", "Mo", "Mo", "Mo", "Mo", "Mo"], "cartesian_positions_angstrom": [[-5.289, 3.381, -16.237], [-11.048, 6.124, -16.149], [-7.859, 7.013, -16.145], [1.142, 5.209, -16.168], [-2.023, 4.331, -16.203], [-4.637, 7.924, -16.17], [-3.252, 2.09, -15.314], [-2.623, 6.636, -15.287], [-0.017, 3.01, -15.227], [-5.816, 5.699, -15.232], [-8.338, 9.338, -15.18], [-9.071, 4.774, -15.17], [-1.277, 0.856, -14.263], [-6.987, 3.503, -14.326], [-3.859, 4.378, -14.292], [-6.319, 7.999, -14.254], [-9.591, 7.153, -14.22], [-0.598, 5.383, -14.284], [1.424, 4.205, -13.405], [-7.582, 5.904, -13.471], [-1.794, 3.342, -13.476], [-4.28, 6.783, -13.343], [-1.141, 7.788, -13.361], [-7.009, 10.483, -13.296], [-1.374, 1.475, -11.862], [-0.308, 4.332, -11.898], [-9.273, 7.832, -11.775], [-3.832, 4.589, -11.833], [-2.65, 7.699, -11.725], [-7.61, 4.221, -11.64], [-5.708, 8.163, -11.594], [-7.564, 9.51, -11.308], [-0.099, 5.452, -9.785], [-2.004, 6.861, -9.641], [-5.705, 6.848, -9.596], [-9.614, 6.84, -9.648], [-1.953, 1.304, -9.639], [-7.628, 5.52, -9.606], [-3.864, 5.392, -9.554], [-7.681, 10.9, -9.47], [-9.626, 8.211, -7.731], [-1.928, 2.746, -7.726], [-5.755, 8.184, -7.684], [-1.942, 8.203, -7.695], [-0.016, 4.109, -7.799], [-7.702, 4.122, -7.706], [-3.856, 4.068, -7.653], [-7.682, 9.53, -7.607], [-7.707, 5.472, -5.771], [-5.768, 6.818, -5.769], [-3.851, 5.455, -5.757], [-1.927, 6.812, -5.79], [0.005, 0.023, -5.736], [-9.638, 6.839, -5.796], [-0.005, 5.438, -5.812], [-1.928, 1.365, -5.805], [-5.781, 8.175, -3.854], [-7.708, 4.088, -3.854], [-5.781, 2.725, -3.854], [-3.854, 4.088, -3.854], [1.927, 2.725, -3.854], [-7.708, 9.538, -3.854], [-1.927, 2.725, -3.854], [0.0, 4.088, -3.854], [-7.708, 5.45, -1.927], [-5.781, 6.812, -1.927], [-3.854, 5.45, -1.927], [-1.927, 6.812, -1.927], [0.0, 0.0, -1.927], [-9.634, 6.812, -1.927], [0.0, 5.45, -1.927], [-1.927, 1.362, -1.927], [-5.781, 8.175, 0.0], [-7.708, 4.088, 0.0], [-1.927, 8.175, 0.0], [-3.854, 4.088, 0.0], [1.927, 2.725, 0.0], [-7.708, 9.538, 0.0], [-1.927, 2.725, 0.0], [0.0, 4.088, 0.0], [-7.708, 5.45, 1.927], [-5.781, 6.812, 1.927], [-3.854, 5.45, 1.927], [-1.927, 6.812, 1.927], [0.0, 0.0, 1.927], [-9.634, 6.812, 1.927], [0.0, 5.45, 1.927], [-1.927, 1.362, 1.927], [-5.781, 8.175, 3.854], [-7.708, 4.088, 3.854], [-5.781, 2.725, 3.854], [-3.854, 4.088, 3.854], [1.927, 2.725, 3.854], [-7.708, 9.538, 3.854], [-1.927, 2.725, 3.854], [0.0, 4.088, 3.854], [-7.716, 5.441, 5.784], [-5.78, 6.788, 5.748], [-3.851, 5.432, 5.785], [-1.932, 6.803, 5.771], [0.005, -0.007, 5.784], [-9.632, 6.816, 5.792], [-0.003, 5.443, 5.776], [-1.925, 1.349, 5.781], [-0.005, 4.064, 7.681], [-3.852, 4.042, 7.694], [-7.685, 9.524, 7.705], [-7.727, 4.075, 7.706], [-5.776, 8.137, 7.663], [-1.948, 8.158, 7.699], [-9.626, 8.177, 7.731], [-1.925, 2.688, 7.728], [-0.021, 5.418, 9.594], [-3.834, 5.363, 9.637], [-7.737, 5.444, 9.639], [-7.678, 10.897, 9.622], [-5.77, 6.723, 9.536], [-1.946, 6.772, 9.602], [-1.922, 1.301, 9.656], [-9.631, 6.846, 9.691], [-0.053, 4.098, 11.52], [-3.818, 3.933, 11.534], [-7.782, 4.02, 11.514], [-5.799, 8.09, 11.408], [-1.965, 8.152, 11.502], [-7.641, 9.525, 11.529], [-9.624, 8.264, 11.616], [-1.868, 2.581, 11.646], [-5.84, 6.548, 13.131], [-0.133, 5.461, 13.456], [-3.901, 5.231, 13.483], [-7.455, 10.695, 13.534], [-2.142, 6.857, 13.46], [-7.504, 4.936, 13.653], [-1.926, 1.196, 13.708], [-10.056, 7.316, 13.732], [-0.582, 4.109, 15.309], [-3.768, 3.389, 15.389], [-3.134, 7.832, 15.326], [-9.441, 5.926, 15.324], [-6.248, 7.024, 15.273], [2.53, 5.026, 15.41], [-1.146, 6.627, 16.221], [-1.818, 2.034, 16.157], [1.436, 2.898, 16.162], [-4.315, 5.708, 16.277], [-6.924, 9.354, 16.172], [-7.51, 4.761, 16.202], [-2.284, 4.434, 17.116], [-5.52, 3.509, 17.128], [0.236, 0.77, 17.087], [-4.907, 8.066, 17.141], [0.8, 5.287, 17.129], [-8.082, 7.138, 17.103], [-2.868, 6.753, 18.093], [2.903, 4.007, 18.058], [-3.523, 2.195, 18.074], [-0.317, 3.072, 18.058], [-9.315, 4.911, 18.073], [-6.096, 5.831, 18.088], [-6.634, 8.184, 19.097], [-7.273, 3.646, 19.107], [-9.843, 7.274, 19.072], [-0.858, 5.449, 19.101], [-1.502, 0.912, 19.073], [-4.057, 4.552, 19.108], [-7.184, 10.535, 20.04], [-7.824, 5.996, 20.051], [1.161, 4.172, 20.046], [-1.402, 7.814, 20.068], [-2.048, 3.266, 20.053], [-4.609, 6.908, 20.064], [-0.042, 1.933, 21.0], [-8.389, 8.295, 21.009], [0.601, 6.478, 21.014], [-5.819, 4.666, 21.023], [-2.615, 5.568, 21.032], [-5.177, 9.206, 21.022], [-6.363, 7.014, 22.026], [-3.155, 7.92, 22.032], [-9.575, 6.106, 22.012], [-0.59, 4.283, 22.022], [2.624, 5.194, 22.005], [-3.8, 3.378, 22.027], [-6.904, 9.367, 22.988], [-7.545, 4.826, 23.004], [1.437, 3.004, 22.975], [-1.137, 6.64, 23.004], [-1.781, 2.096, 22.989], [-4.344, 5.73, 23.011], [0.238, 0.768, 23.941], [-8.11, 7.126, 23.948], [0.865, 5.307, 23.938], [-5.556, 3.488, 23.978], [-2.348, 4.393, 23.971], [-4.904, 8.031, 23.977], [-6.097, 5.848, 24.972], [-2.897, 6.749, 24.97], [-9.296, 4.945, 24.948], [-0.313, 3.111, 24.942], [2.895, 4.036, 24.921], [-3.541, 2.205, 24.951]]}}], "notes_on_the_results": {"notes": ["in 1 of its 4 cells the two crystals have mixed, so the interface isn't abrupt: the barrier there is that of the mixed layer found, and not of the contact's own crystal and face, and the interface energy includes the heat of that reaction, as far as this thin cell and short search let it go", "the search could add or remove atoms at the chemical potentials given, as if from a reservoir, and the interface energy includes what that gained; had the two crystals been their only source, with pure elements left over, the same cells would give 1.99 J/m², or less if those elements reacted in turn"]}, "run_times": ["structure search with the learned potential PET-MAD, 7 runs (152 to 211 atoms): 945 to 1,312 s each on 16 vCPUs (AMD EPYC, Intel Xeon).", "r²SCAN relaxation in our DFT code, 4 runs (152 to 210 atoms): 95 to 494 s each on 16 vCPUs (AMD EPYC, Intel Xeon).", "r²SCAN single point in our DFT code (152 atoms): 1,021 s on 16 vCPUs (AMD EPYC).", "r²SCAN single point in our DFT code, 2 runs (201 to 202 atoms): 154 to 210 s each on 16 vCPUs (AMD EPYC).", "r²SCAN single point in our DFT code (210 atoms): 231 s on 60 vCPUs (Intel Xeon)."]}